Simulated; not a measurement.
{"formula": "LaCoN3", "space_group": "P-1", "property": "magnetic ground state among collinear orders", "method": {"name": "r²SCAN", "program": "dft", "known_error": "On insulators without a U in our tests, it told rightly whether a magnet has a net moment or is an antiferromagnet in 124 of 135, missed measured ordered moments by 0.4 μB on average, and gave an order to 9 of 22 that really have none. Its competing phases and elements may have used one too. Put on one zero, their energies agreed within 0.13 meV per atom in nine of ten, but about one magnetic run in fifty ended in another state."}, "notes": ["The moments are spins alone, and a site's is that within a sphere whose radius is about 0.4 of its atom's shortest bond.", "r²SCAN puts the magnetic metals Cr, Fe and Co too low in energy beside many of their compounds, so this crystal's energy above the hull may be too high."], "caution": "Some of these results are doubtful; see the notes after them.", "structure": {"cell": {"a": 4.215, "b": 5.41, "c": 7.011, "alpha": 85.77, "beta": 89.04, "gamma": 75.26}, "sites": [["La", "2i", 0.2048, 0.0866, 0.208], ["Co", "2i", 0.3887, 0.4502, 0.8678], ["N", "2i", 0.1789, 0.2005, 0.5727], ["N", "2i", 0.2523, 0.3267, 0.6866], ["N", "2i", 0.3356, 0.7741, 0.9533]], "relaxed_in": "r²SCAN", "starting_structure": "a calculated one from the Alexandria database"}, "values": {"magnetic_order": "antiferromagnetic", "kind_of_order_is_decided_in_this_method": true, "net_moment_μB_per_formula_unit": 0.0, "site_moments_μB": {"Co": [0.25, -0.25]}}, "ground_state": {"method": "r²SCAN", "program": "dft", "energy_above_hull_meV_per_atom": 36}, "notes_on_the_results": {"notes": ["Spins are opposed in all of the Co–Co pairs at 2.25 Å. The spins form (110) layers 1.2 to 2.5 Å apart, two up and two down.", "This is the lowest state found from seven collinear starts. With the two compared states relaxed and with the full k-points, this state lies 97 meV per Co below parallel spins.", "Where a spin is spread over several atoms, as here, the gap in r²SCAN was typically about half of HSE06's in our tests."]}}